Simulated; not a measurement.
{"formula": "La8GeTe4S3", "space_group": "R-3m", "property": "band gap", "method": {"name": "HSE06, without phonons or spin–orbit coupling, but for the values that name the coupling", "program": "dft", "known_error": "In our tests HSE06 closed several narrow gaps, of up to 0.3 eV, and an optical one of 0.75 eV. A zero can also be false where the real crystal has a lower symmetry."}, "notes": ["The calculation keeps the crystal's symmetry, so it could miss a gap that needs orbitals or charges to order, or atoms to pair."], "structure": {"cell": {"a": 8.674, "c": 22.16}, "sites": [["La", "6c", 0, 0, 0.2624], ["La", "18h", 0.1655, 0.8345, 0.5943], ["Ge", "3a", 0, 0, 0], ["Te", "3b", 0, 0, 0.5], ["Te", "9d", 0.5, 0, 0.5], ["S", "9e", 0.5, 0, 0]], "relaxed_in": "r²SCAN+rVV10", "starting_structure": "a calculated one from the Alexandria database"}, "values": {"band_gap_eV": 0.0, "band_gap_with_spin_orbit_eV": 0.0}, "ground_state": {"method": "r²SCAN+rVV10", "program": "dft", "energy_above_hull_meV_per_atom": 15, "band_gap_eV": 0.0, "band_gap_with_spin_orbit_eV": 0.0, "magnetic_order": "none"}, "notes_on_the_results": {"notes": ["When HSE06 is made self-consistent with spin–orbit coupling, there is still no gap."]}, "run_times": {"this_property": ["HSE06 single point with band energies (16 atoms, 3×3×3 k-mesh, bands at 4 k-points): 77 s on 16 vCPUs (Intel Xeon).", "r²SCAN+SOC single point with band energies (16 atoms, 4×4×4 k-mesh, with a search for the band edges over many further k-points): 70 s on 16 vCPUs (Intel Xeon).", "HSE06+SOC single point with band energies (16 atoms, 3×3×3 k-mesh, bands at 3 k-points): 15 min on 16 vCPUs (Intel Xeon).", "r²SCAN single point (16 atoms, 25 k-points): 16 s on 4 vCPUs (Intel Xeon).", "r²SCAN single point (16 atoms, 6×6×6 k-mesh): 25 s on 16 vCPUs (Intel Xeon).", "r²SCAN single point with band energies (16 atoms, 98 k-points, bands at 60 k-points): 38 s on 16 vCPUs (Intel Xeon).", "Together these used 5.1 vCPU-hours."]}}